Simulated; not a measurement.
{"step": "Mo(acac)3* → Mo(acac)2* + acac*", "covered_by": "CO*, 14 in the cell, or 8.0 a nm²", "abbreviations": {"acac": "acetylacetonate, C5H7O2"}, "face": "Mo(110)", "about": "Part of a network of reactions for the thermal atomic layer deposition of Mo on itself. The slab was cut from the crystal at rev-vdW-DF2's lattice (a = 3.149 Å), and is 6.7 Å thick, with its lowest 50% of atoms held. In rev-vdW-DF2's tests of this slab with Cl, CO and an adatom, a finer k-mesh than the energies' moved an energy of adsorption by up to 0.03 eV (1.5%), a wider cell (where the site was the same) by 0.02 eV (0.8%), and more held layers by 0.02 eV (0.9%), where the percentages are of those energies' mean size. ", "method": "Plane-wave PAW DFT in our DFT code. rev-vdW-DF2 made the structures and vibrations, from starts that learned potentials proposed, and r²SCAN+rVV10, optB88-vdW and RPBE are single points on those structures. optB88-vdW is close kin to rev-vdW-DF2, so their agreement shows little. RPBE has no dispersion, so it binds large fragments too weakly, to the slab and to each other. A star marks what is adsorbed. Energies are electronic, with no zero-point energy unless they say so. PET-MAD ran with D3 dispersion. The slab is Mo100, with its lowest 50 atoms held, in a cell of 1.75 nm² by 27.5 Å, with a dipole correction. Its k-mesh is 2×2 shifted for structures and 3×3 for energies, which are extrapolated from a Gaussian smearing of 0.2 eV. Each energy had a search for lower electronic states. rev-vdW-DF2's also tested for a magnet, and the other methods have spin only where it found one. In a bond or a structure the slab's atoms are marked (s) and the layer's (l), and z is from the slab's highest atom under the layer alone. Atoms count as bonded within 1.22 times the sum of their covalent radii plus 0.1 Å, and hollows of different stacking aren't told apart. Wavenumbers are with the slab held still, so by the reduced mass the stretch of a bond to one of its atoms is too low, by up to about half where that atom is much the lighter. The layer is held still too, so the stretch of a heavy atom's bond to one of its light atoms can be several times too low. The layer's copies are spectators, and whatever the equation names is added to them. Every structure has that same count, which stay whole on the slab but are arranged anew, and its energy is taken against the layer alone, as its own search arranged it, which needn't be the lowest way. What is added can squeeze the spectators into the rest of a small cell, which can cost more than on a wide face at this coverage. Only a metal atom that is added, bare or in a complex, may bond to spectators, and not if one of its ligands is their like. Any other bond to one counts as another species, and so as another step. Whether such a layer would form, or last at a process's temperature, isn't tested here. Each reactant and product is at its lowest found, in a cell of its own with the whole layer. But Mo(acac)3* was sought by landing the free molecule, so a lower form may lie behind a barrier. A path may pass through such a form, and the values still count from the given one.", "the_layer_alone_in_rev-vdW-DF2": {"copies_by_their_bonds": {"C to 2 Mo": 7, "C to 3 Mo": 5, "C to 3 Mo; O to 1 Mo": 1, "C to 3 Mo; O to 2 Mo": 1}}, "search": "The learned potential PET-MAD began 32 scans, tried tops in 112 further arrangements of the spectators, and refined the lowest. Another search began from a low pose of Mo(acac)3* that DFT had relaxed. DFT tried only the lowest few paths, and a lower one may exist. Moves between sites, of the spectators too, are taken to be faster than the step.", "known_errors": ["Against 15 barriers of small molecules on Ru, Rh, Ir and NiAl, derived from measurements (three are those of functionals that match molecular beams, one of them RPBE), the mean absolute error was 0.41 eV (46% of the mean size) in rev-vdW-DF2, 0.50 (55%) in r²SCAN+rVV10, 0.35 (39%) in optB88-vdW and 0.16 (18%) in RPBE. On average rev-vdW-DF2 put the 7 from the gas 0.56 eV (77%) too low, the 5 splittings on the surface 0.29 eV (31%) too low and the 3 recombinations 0.28 eV (22%) too high. In rev-vdW-DF2, 29 differences between them of over 0.2 eV (0.87 on average) were 58% off, and 86% had the right sign. So rev-vdW-DF2 missed our pass mark (0.2 eV and 25%, with differences under 50% off and 85% right in sign). RPBE met it. Trends between faces are barely tested. No measured case had a halogen, a precursor or a large ligand, or was on Mo or a silicide.", "In all 26 whole reactions that were checked against tabulated enthalpies (of metal halides, carbonyls and RuO₄), all four methods put the way from the gaseous precursor to the film too far uphill, by a mean 1.6 to 1.9 eV a molecule (47% to 57% of the mean size). Their spread doesn't show this error, and how it's shared among the steps is unknown.", "That check is of clean faces. Among spectators only two values were checked, water's binding among O on Ru and CO's barrier to burning among O on Rh (with 0.44 of a layer, against the measured 0.5), and the mean absolute error was 0.18 eV (20% of the mean size) in rev-vdW-DF2, 0.33 (37%) in r²SCAN+rVV10, 0.18 (21%) in optB88-vdW and 0.27 (30%) in RPBE. These are too few for a pass.", "A lower arrangement may exist. A fragment that is no step's reactant has seldom had such a start.", "Of 161 random states and tops on covered faces, a search twice as long from another seed found one lower by over 0.1 eV for 29 (18%), by 1.12 eV at most, and only a higher one for 25. It found one for 1 of the 2 that had none.", "In 14 random cases with no spin in the narrower cells, VASP's r²SCAN+rVV10 gave the saddles' heights over their two ends within 0.008 eV of this program's on average (1.0% of their mean size), and 0.04 eV at worst."], "outcome": "The top is a saddle that was converged on DFT's forces, with a negative curvature along its mode. DFT relaxations from its two sides gave the structures before and after it. Those could stop at 0.05 eV/Å, so either may be a shelf and no true minimum.", "top_above_the_reactants_eV": {"covered": {"rev-vdW-DF2": 0.91, "r²SCAN+rVV10": 0.98, "optB88-vdW": 0.77, "RPBE": 0.94, "range": "0.21 eV, 23% of their mean size (0.21 eV without RPBE)"}, "clean": {"rev-vdW-DF2": 1.02, "r²SCAN+rVV10": 1.27, "optB88-vdW": 0.94, "RPBE": 1.58}}, "top_above_the_free_molecule_eV": {"covered": {"rev-vdW-DF2": -2.72, "r²SCAN+rVV10": -2.75, "optB88-vdW": -2.84, "RPBE": 3.26, "range": "6.10 eV, 211% of their mean size (0.12 eV without RPBE)", "signs": "differ, but only by RPBE's"}, "clean": {"rev-vdW-DF2": -5.81, "r²SCAN+rVV10": -6.01, "optB88-vdW": -5.56, "RPBE": -0.41}}, "rates": {"about": "By transition-state theory, at kT/h over the highest in free energy of the top and the two sides, with no tunnelling, diffusion or count of equivalent paths. Where two fragments meet, a constant is per site, and is to be multiplied by both coverages. The adsorbate's atoms vibrate harmonically on a rigid slab, with imaginary modes and those under 50 cm⁻¹ raised to that, which understates the entropy of what is loosely bound. They leave out the layer's own vibrations and the entropy of its arrangements. The products apart have no energy here, so no rise to them is counted.", "°C": [200, 300, 400], "forward": {"rev-vdW-DF2_zero_point_change_to_the_top_eV": 0.01, "rev-vdW-DF2_prefactor_over_the_top_at_300_°C_per_s": "1.8e+14", "log10_rate_constant_per_s": {"rev-vdW-DF2": [4.4, 6.2, 7.5], "r²SCAN+rVV10": [3.6, 5.6, 7.0], "optB88-vdW": [5.9, 7.4, 8.5], "RPBE": [4.0, 5.9, 7.2], "range": [2.3, 1.8, 1.5], "range_without_RPBE": [2.3, 1.8, 1.5]}}, "from_the_gas": {"about": "Of an ideal gas that is trapped at every collision, and then either leaves or takes this step, on 15 sites a nm². It assumes a free way to where the path begins, which may be a ready hole in the layer, so the real chance may be orders of magnitude lower.", "collisions_per_site_and_s_at_10_Pa": [4100.0, 3700.0, 3400.0], "log10_chance_per_collision_if_the_way_in_is_free": {"rev-vdW-DF2": [0.0, 0.0, 0.0], "r²SCAN+rVV10": [0.0, 0.0, 0.0], "optB88-vdW": [0.0, 0.0, 0.0], "RPBE": [-46.0, -39.8, -35.4], "range": [46.0, 39.8, 35.4], "range_without_RPBE": [0.0, 0.0, 0.0]}}}, "in_rev-vdW-DF2": {"apart": {"Mo(acac)3*": "Mo to 4 Mo; C to 1 Mo (×2); H to 1 Mo (×2); C to 3 Mo; O to 1 Mo (×2); O to 2 Mo; C to 2 Mo; Mo to a spectator's C"}, "along_the_path": {"before": {"eV_against_the_top_on_the_structures_mesh": -0.18, "parting_Mo1–O15_Å": 2.28, "bonded": "Mo to 3 Mo; C to 2 Mo (×2); O to 2 Mo (×2); C to 1 Mo; O to 1 Mo (×2); Mo to a spectator's C (×2); Mo to a spectator's O"}, "top": {"eV_against_the_top_on_the_structures_mesh": 0.0, "parting_Mo1–O15_Å": 2.75, "bonded": "Mo to 3 Mo; C to 1 Mo (×2); O to 2 Mo; C to 2 Mo; O to 3 Mo; O to 1 Mo (×2); Mo to a spectator's C (×2); Mo to a spectator's O"}, "after": {"eV_against_the_top_on_the_structures_mesh": -0.08, "parting_Mo1–O15_Å": 3.09, "bonded": "Mo to 3 Mo; C to 1 Mo (×3); O to 2 Mo; O to 3 Mo; O to 1 Mo (×2); Mo to a spectator's C (×2); Mo to a spectator's O"}}, "at_the_top": {"bonds_to_the_slab_Å": {"Mo1–Mo(s)": [2.7, 2.98, 3.21], "C6–Mo(s)": [2.34], "O7–Mo(s)": [2.07, 2.17], "C8–Mo(s)": [2.52, 2.59], "C10–Mo(s)": [2.23], "O15–Mo(s)": [2.09, 2.19, 2.5], "O21–Mo(s)": [2.02], "O29–Mo(s)": [2.41]}, "own_bonds_Å": {"C2–C6": 1.51, "C6–O7": 1.41, "C6–C8": 1.46, "C8–C10": 1.44, "C10–C11": 1.5, "C10–O15": 1.41, "C16–C20": 1.5, "C20–O21": 1.28, "C20–C22": 1.42, "C22–C24": 1.38, "C24–C25": 1.5, "Mo1–O29": 2.23, "C24–O29": 1.34, "C30–C34": 1.51, "Mo1–O35": 2.1, "C34–O35": 1.29, "C34–C36": 1.4, "C36–C38": 1.4, "C38–C39": 1.5, "Mo1–O43": 2.08, "C38–O43": 1.29}, "bader_charge_e": -0.77, "bader_charges_e": {"Mo1": 1.68, "C2": 0.02, "C6": 0.3, "O7": -1.07, "C8": -0.18, "C10": 0.29, "C11": 0.04, "O15": -1.1, "C16": 0.03, "C20": 0.8, "O21": -1.16, "C22": -0.01, "C24": 0.62, "C25": 0.02, "O29": -1.17, "C30": 0.01, "C34": 0.74, "O35": -1.12, "C36": -0.04, "C38": 0.75, "C39": 0.02, "O43": -1.09}, "work_function_eV": {"the_layer_alone": 6.29, "with_it": 4.41}, "wavenumbers_cm-1": "103i 61i 46 57 76 93 97 115 117 127 132 137 148 154 163 171 182 185 197 203 217 224 226 230 237 239 242 251 258 263 269 279 280 296 303 324 367 398 416 422 425 428 455 494 525 532 533 545 573 604 624 636 636 667 772 781 797 798 877 896 915 917 929 935 981 986 989 997 998 1000 1005 1005 1008 1015 1024 1056 1135 1151 1169 1185 1229 1236 1271 1328 1337 1342 1343 1345 1352 1359 1364 1386 1391 1408 1411 1412 1413 1418 1425 1429 1431 1433 1433 1440 1462 1520 1530 1555 2926 2950 2952 2953 2963 2973 2989 3011 3012 3020 3023 3036 3051 3055 3063 3067 3076 3083 3097 3110 3128", "to_the_nearest_spectators_Å": ["Mo1–C(l) 2.01", "Mo1–C(l) 2.21", "Mo1–O(l) 2.09", "H4–O(l) 2.09"], "structure_Å": "Mo1 0.00 0.00 2.27; C2 -1.24 -5.70 3.06; H3 -0.38 -6.33 2.78; H4 -2.08 -6.34 3.33; H5 -0.96 -5.11 3.95; C6 -1.58 -4.75 1.93; O7 -0.42 -4.11 1.46; C8 -2.78 -3.93 2.05; H9 -3.56 -4.39 2.66; C10 -2.92 -2.49 1.99; C11 -3.68 -1.77 3.06; H12 -3.29 -2.03 4.05; H13 -3.58 -0.68 2.93; H14 -4.75 -2.03 3.04; O15 -1.86 -1.81 1.37; C16 4.84 0.14 4.12; H17 5.71 0.54 3.61; H18 5.16 -0.52 4.94; H19 4.28 0.99 4.56; C20 3.92 -0.59 3.20; O21 3.90 -0.28 1.96; C22 3.10 -1.60 3.75; H23 3.41 -1.96 4.73; C24 1.97 -2.19 3.23; C25 1.36 -3.33 3.99; H26 2.13 -4.07 4.26; H27 0.91 -2.96 4.92; H28 0.59 -3.81 3.38; O29 1.35 -1.77 2.12; C30 -1.53 -2.02 5.91; H31 -0.97 -2.23 6.83; H32 -2.53 -1.65 6.21; H33 -1.66 -2.94 5.34; C34 -0.83 -0.97 5.08; O35 -0.71 -1.22 3.83; C36 -0.33 0.17 5.72; H37 -0.54 0.30 6.78; C38 0.53 1.08 5.09; C39 1.11 2.25 5.82; H40 0.99 2.17 6.91; H41 2.16 2.38 5.55; H42 0.59 3.16 5.47; O43 0.91 0.98 3.86; Mo(s) -1.79 -0.20 -0.11; Mo(s) 1.02 -0.21 -0.22; Mo(s) -0.05 2.34 0.08; Mo(s) -2.72 -5.36 -0.03; Mo(s) 0.08 -5.29 -0.16; Mo(s) -0.81 -2.75 -0.18; Mo(s) -3.62 -2.77 -0.12; Mo(s) 3.80 -0.21 -0.06; Mo(s) 1.86 -2.63 -0.07; C(l) 1.39 1.21 1.47; C(l) -1.71 1.17 1.50; O(l) -1.64 1.19 2.78; O(l) -3.91 -6.89 2.49"}}, "notes": ["In RPBE the reactant lies above the free molecule at this structure, so barriers and rates from that state mean little there."], "doubts": ["The barrier to getting through the layer from the gas has no estimate here, and may be what limits this step."], "run_times": ["a search for a fragment's layers with the learned potential PET-MAD (166 atoms): 9,360 s on 16 vCPUs (AMD EPYC).", "anneals by molecular dynamics, and relaxations with a learned potential, and not DFT (128 atoms): 140 s on one shared H100.", "relaxations with a learned potential, and not DFT (128 atoms): 3 s on one shared H100.", "rev-vdW-DF2 relaxation of a slab in our DFT code, 4 runs (128 atoms): 365 to 1,790 s each on 16 vCPUs (Intel Xeon).", "rev-vdW-DF2 single point on a slab in our DFT code, with a search for lower electronic states, 2 runs (128 atoms): 302 to 392 s each on 16 vCPUs (AMD EPYC, Intel Xeon).", "a search for a fragment's poses with the learned potential PET-MAD (143 atoms): 2,936 s on 16 vCPUs (AMD EPYC).", "a search for a step's saddles with the learned potential PET-MAD, 3 runs (143 to 171 atoms): 4,518 to 7,586 s each on 16 vCPUs (AMD EPYC, AMD EPYC 9755, Intel Xeon).", "a search for a fragment's poses among spectators with the learned potential PET-MAD (171 atoms): 3,985 s on 16 vCPUs (AMD EPYC).", "rev-vdW-DF2 search for a saddle and its ends in our DFT code, with the learned potential PET-MAD choosing the steps, 2 runs (171 atoms): 4,435 to 15,837 s each on 16 vCPUs (AMD EPYC, Intel Xeon).", "a run of our DFT code that needed more memory, 2 runs (128 to 171 atoms): 332 to 916 s each on 16 vCPUs (Intel Xeon).", "rev-vdW-DF2 single point on a slab in our DFT code, with a search for lower electronic states, 2 runs (128 to 171 atoms): 329 to 607 s each on 32 vCPUs (AMD EPYC, Intel Xeon).", "r²SCAN+rVV10 single point on a slab in our DFT code, with a search for lower electronic states, 2 runs (128 to 171 atoms): 423 to 1,361 s each on 16 vCPUs (Intel Xeon).", "optB88-vdW single point on a slab in our DFT code, with a search for lower electronic states, 2 runs (128 to 171 atoms): 184 to 561 s each on 16 vCPUs (Intel Xeon).", "RPBE single point on a slab in our DFT code, with a search for lower electronic states, 2 runs (128 to 171 atoms): 137 to 308 s each on 16 vCPUs (Intel Xeon).", "rev-vdW-DF2 relaxation of a held top in our DFT code, with the learned potential PET-MAD choosing the steps (171 atoms): 330 s on 16 vCPUs (AMD EPYC).", "rev-vdW-DF2 force constants of an adsorbate by finite differences in our DFT code, 8 runs (171 atoms): 1,868 to 6,126 s each on 16 vCPUs (Intel Xeon)."]}